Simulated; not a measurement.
{"formula": "Ca2Ru2B2C", "space_group": "C2/m", "property": "Mössbauer parameters", "of": {"nucleus": "99Ru"}, "method": {"name": "r²SCAN", "program": "dft", "known_error": "In our tests its isomer shifts missed 11 measured ones by 0.06 mm/s on average, of a range of 1.9."}, "notes": ["The parameters are for atoms at rest. Velocities are for the γ ray of 89.4 keV. The coupling is eQVzz, for the excited level's tabulated quadrupole moment Q of +231 mb (Stone, IAEA, INDC(NDS)-0833, 2021).", "The isomer shift is against Ru metal, from the density at the nucleus by a straight line that is fitted to the measured shifts of 11 sites. Four of those are complex ions, which we calculated in salts of our own choice. We haven't compared this nucleus's calculated couplings with measured ones."], "structure": {"cell": {"a": 10.8, "b": 3.752, "c": 6.76, "beta": 126.65}, "sites": [["Ca", "4i", 0.4322, 0, 0.6784], ["Ru", "4i", 0.1994, 0, 0.0882], ["B", "4i", 0.2039, 0, 0.7781], ["C", "2a", 0, 0, 0]], "relaxed_in": "r²SCAN", "starting_structure": "a calculated one from the Alexandria database"}, "values": {"sites": {"Ru": {"isomer_shift_mm_per_s": 0.1, "quadrupole_coupling_mm_per_s": 0.71, "Vzz_1e21_V_per_m2": 9.21, "asymmetry": 0.06, "Vzz_axis": "at 26° to its shortest bond (to C)"}}}, "ground_state": {"method": "r²SCAN", "program": "dft", "energy_above_hull_meV_per_atom": 36, "magnetic_order": "none"}, "notes_on_the_results": {"notes": ["By Löwdin's projections, Ru's d orbitals hold 7.13 electrons, and dxy + dx²−y² − (dxz + dyz)/2 − dz² is +0.15, with z along the axis of Vzz. These counts move charge from anions to cations, so they compare only between sites with like neighbours, and to about 0.03 electron. A positive imbalance makes Vzz more positive, but uneven p orbitals, which aren't counted, often outweigh it."]}, "run_times": {"this_property": ["r²SCAN single point with electric field gradients, 2 runs (7 atoms): 12 s (1,728 k-points) and 19 s (3,600 k-points) on 16 vCPUs (AMD EPYC).", "r²SCAN single point (7 atoms, 882 k-points): 10 s on 16 vCPUs (AMD EPYC).", "Together these used 11 vCPU-minutes."]}}